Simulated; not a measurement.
{"material": "amorphous SiO₂/largely crystalline HfO₂ with an oxide layer of 75% Gd and 25% Ba", "family": "dipole layers between amorphous silica and largely crystalline hafnia", "design": {"dopant": "Ba", "codopant": "Gd", "share": 75}, "added_cations_1e14_per_cm2": {"Ba": 1.81, "Gd": 5.44}, "method": "Learned potentials made this structure. NEP89 quenched the two films, and PET-MAD relaxed them, and then, with every mass set to 25 u, melted the middle of the stack at 5000 K, held it at 3200 K for 4.5 ps, cooled it to 1400 K in 9 ps and then to 100 K, and relaxed it. r²SCAN in VASP at 420 eV (PAW, Γ point, dipole correction) then relaxed it for up to 12 steps, towards 0.12 eV/Å. Atoms tagged 0 stayed where the potentials put them, and those tagged 2 moved as one body. A threshold shift is the vacuum step of a blank, which is the same stack with a layer of HfO₂, less this stack's. The learned potential is poor for open 4f shells, so it melted Y in place of Gd, and only the DFT relaxation tells the two apart. There Gd is trivalent, with its 4f electrons held in the core, so their levels are left out of the gap. Our DFT code has no PAW file of Eu, Gd or Yb with 4f in the core, so VASP calculated these cells. The undoped ones are our DFT code's.", "check_against_measurements": "This method missed its check: for six elements, differences between mean shifts were 0.32 V off, where 0.25 was allowed and predicting no change gives 0.44. That supports a large change's direction, and not its size. The other quantities are unchecked. No measured shift was compared for Ba. Measured with Gd alone, in other stacks: about −0.35 V from a cap of unknown dose, though +0.11 V without the gate's silicon overlayer (Caraveo-Frescas et al., Applied Physics Letters, 2012).", "limits": "There is no silicon channel, gate metal or fixed charge, and the layer was put at the interface by hand. The potentials have no explicit long-range electrostatics. PET-MAD's energies favour large dipoles more than r²SCAN's do, so it probably exaggerates differences between layers. The slab's free faces can set its gap. The melt's height is fixed by an assumed volume for each oxide, which the added thickness mostly repeats.", "note": "This is one small glass. Its step scatters from glass to glass by 0.6 to 1.2 V, depending on the layer, so only the mean of many is a prediction. A state's shares are of its weight inside VASP's PAW spheres, and another division would give other shares.", "zero_of_the_shifts": "The blank only adds HfO₂ to HfO₂, which should shift nothing, yet its vacuum step lies 0.26 ± 0.05 V from that of the stack with no layer, for an unknown cause. So the zero of these shifts is unsure by about that much, and those from the blank were mostly more negative than the measured ones.", "threshold_shift_of_all_cells_V": {"mean": -0.857, "standard_error": 0.074, "cells": 128, "mean_from_the_stack_with_no_layer": -0.592}, "r2SCAN": {"vacuum_step_hafnia_less_silica_eV": -0.347, "slab_gap_eV": 4.016, "highest_filled_state_shares": {"O": 0.95, "Si": 0.0, "Hf": 0.05, "Gd": 0.0, "Ba": 0.0}, "lowest_empty_state_shares": {"O": 0.15, "Si": 0.0, "Hf": 0.75, "Gd": 0.09, "Ba": 0.0}, "threshold_shift_V": -0.68, "largest_force_left_eV_per_angstrom": 0.564, "dopants": {"Ba": {"effective_coordination_number": 7.49, "oxygen_bond_angstrom": 2.766, "share_of_its_oxygens_on_Si": 0.62, "share_of_its_oxygens_on_Hf": 0.5}, "Gd": {"effective_coordination_number": 5.21, "oxygen_bond_angstrom": 2.294, "share_of_its_oxygens_on_Si": 0.41, "share_of_its_oxygens_on_Hf": 0.7}}, "Si_O_Si_bridges": 41, "oxygens_on_one_Si": 14, "O_O_bonds": 0}, "structure_from_the_learned_potentials": {"cell_angstrom": [10.5, 10.5, 29.0], "elements": "O Si O Si O O O O O O Si O Si O O O O Si O Si O O O Si O O Si O O O O Si Si Si O O Si O Si O O O O O O O Si Si Si O Si O Si Si O Si O O O O Si O Si Si O O O O O O Si O O Hf O O O O O O O Hf O O Hf O O Hf Hf Hf Hf O O O O O Hf O O O O O Hf O Hf Hf Hf O Hf O Hf Hf O O O Hf O Hf Hf O O O O Hf O O O O O O Hf O O Hf O O Hf O O Hf Hf O O O O Gd O O Gd O Gd O Gd Ba O O O Ba O O Gd O Gd", "tags": "1000110001011011010110111001100111110001110011100010011110000100000001001121121222111222111222112121122121211221121121122122122221122211211222111111111111111111111", "positions_angstrom": [[3.583, 3.134, 12.269], [8.499, 0.38, 6.27], [6.005, 5.307, 7.863], [9.253, 5.872, 6.806], [6.004, 2.604, 11.606], [7.15, 3.611, 9.531], [2.183, 1.842, 8.051], [8.112, 10.235, 7.714], [0.698, 2.908, 6.131], [6.442, 9.057, 9.394], [9.8, 2.844, 6.978], [1.915, 5.052, 11.833], [0.97, 1.931, 9.194], [5.594, 0.103, 7.244], [5.544, 1.387, 15.759], [6.587, 1.103, 9.464], [1.512, 9.627, 7.72], [7.02, 8.526, 10.856], [10.091, 1.973, 8.314], [9.606, 7.193, 9.607], [4.561, 3.953, 9.845], [7.318, 10.379, 5.258], [4.176, 3.419, 16.877], [4.853, 3.768, 11.478], [7.402, 9.884, 11.698], [7.854, 5.862, 5.973], [1.434, 7.113, 5.956], [1.679, 9.326, 11.941], [2.656, 8.643, 9.695], [1.994, 0.681, 5.691], [9.397, 4.352, 7.344], [9.543, 5.204, 13.74], [1.32, 9.38, 10.379], [4.275, 1.769, 16.706], [9.976, 4.586, 12.265], [6.08, 7.706, 11.853], [5.011, 2.874, 6.056], [5.503, 6.865, 5.755], [4.252, 7.87, 5.763], [8.316, 7.549, 10.514], [5.239, 5.181, 12.078], [1.112, 0.57, 10.167], [9.069, 6.907, 8.069], [4.816, 9.271, 5.047], [0.068, 8.518, 9.816], [0.854, 3.229, 10.232], [7.1, 2.264, 10.447], [2.5, 8.381, 8.112], [2.096, 2.129, 6.447], [8.59, 2.023, 6.248], [2.465, 4.041, 13.082], [5.71, 4.23, 5.474], [5.738, 3.947, 8.739], [0.529, 4.673, 11.041], [8.437, 1.772, 11.222], [8.24, 0.591, 12.367], [3.776, 9.11, 14.941], [1.685, 7.072, 7.576], [0.053, 6.23, 5.838], [9.991, 10.393, 5.964], [1.025, 9.971, 6.19], [2.99, 5.048, 14.224], [6.66, 10.376, 8.426], [6.28, 5.552, 6.262], [3.852, 8.416, 7.23], [5.303, 1.534, 5.174], [3.381, 3.003, 6.022], [5.571, 2.79, 7.6], [1.128, 8.597, 5.361], [2.902, 1.15, 16.137], [5.718, 0.02, 5.621], [2.946, 6.941, 5.27], [1.016, 1.673, 18.388], [8.23, 8.846, 17.889], [6.381, 9.17, 22.133], [6.72, 10.198, 17.923], [1.442, 7.631, 19.752], [6.379, 3.923, 22.134], [0.819, 10.496, 14.718], [8.132, 3.597, 23.945], [8.131, 8.848, 23.946], [4.629, 5.038, 22.428], [2.942, 9.35, 17.779], [1.2, 10.266, 20.325], [10.063, 0.72, 19.612], [9.88, 9.171, 22.129], [1.138, 1.155, 23.893], [8.13, 10.286, 22.42], [0.884, 3.467, 19.103], [2.878, 9.209, 19.695], [6.976, 2.691, 14.961], [9.883, 1.197, 21.938], [4.632, 1.155, 23.892], [2.878, 3.924, 22.135], [6.543, 2.664, 19.443], [6.384, 7.634, 17.804], [4.632, 10.285, 22.42], [0.903, 7.992, 15.667], [1.128, 3.595, 23.953], [6.064, 5.034, 18.145], [5.528, 7.028, 14.931], [6.38, 6.447, 21.943], [2.88, 7.701, 23.524], [8.133, 7.907, 19.761], [2.88, 2.448, 23.52], [4.815, 3.575, 18.863], [9.881, 2.451, 23.521], [2.505, 6.051, 17.496], [0.686, 6.225, 16.652], [1.126, 8.848, 23.947], [1.13, 5.036, 22.427], [9.834, 6.821, 19.896], [4.609, 10.205, 20.306], [2.883, 1.201, 21.932], [8.129, 0.132, 20.24], [2.803, 6.061, 19.667], [4.626, 3.595, 23.948], [6.238, 6.652, 19.536], [2.267, 9.683, 15.954], [9.884, 3.92, 22.134], [8.123, 1.158, 23.89], [0.88, 5.228, 20.286], [1.136, 6.408, 23.896], [1.129, 10.287, 22.419], [9.732, 10.1, 18.014], [2.885, 6.451, 21.94], [2.879, 9.176, 22.138], [9.88, 6.447, 21.943], [8.132, 6.407, 23.898], [8.249, 5.416, 20.064], [6.25, 0.671, 19.598], [6.379, 1.198, 21.934], [4.632, 8.845, 23.946], [6.381, 7.699, 23.525], [2.848, 3.963, 19.226], [0.028, 4.424, 17.635], [9.881, 7.703, 23.522], [4.739, 5.168, 20.284], [4.23, 7.541, 19.626], [6.378, 2.45, 23.518], [8.132, 5.037, 22.425], [4.631, 6.404, 23.902], [8.135, 2.828, 16.503], [9.552, 2.71, 19.634], [9.0, 6.755, 13.601], [8.118, 3.846, 18.438], [9.755, 7.036, 17.838], [9.675, 10.434, 12.718], [5.751, 8.942, 16.042], [8.235, 4.292, 14.043], [4.38, 5.384, 15.895], [10.483, 5.868, 10.072], [9.704, 8.794, 14.444], [0.241, 2.369, 15.894], [1.404, 2.883, 13.498], [5.793, 4.256, 14.759], [8.049, 8.858, 15.813], [3.635, 7.471, 12.614], [0.12, 5.183, 14.967], [4.597, 1.503, 18.309], [1.144, 0.83, 12.757], [7.645, 1.223, 13.72], [6.708, 5.964, 13.461]]}, "structure_after_r2SCAN": {"cell_angstrom": [10.5, 10.5, 29.0], "elements": "O Si O Si O O O O O O Si O Si O O O O Si O Si O O O Si O O Si O O O O Si Si Si O O Si O Si O O O O O O O Si Si Si O Si O Si Si O Si O O O O Si O Si Si O O O O O O Si O O Hf O O O O O O O Hf O O Hf O O Hf Hf Hf Hf O O O O O Hf O O O O O Hf O Hf Hf Hf O Hf O Hf Hf O O O Hf O Hf Hf O O O O Hf O O O O O O Hf O O Hf O O Hf O O Hf Hf O O O O Gd O O Gd O Gd O Gd Ba O O O Ba O O Gd O Gd", "tags": "1000110001011011010110111001100111110001110011100010011110000100000001001121121222111222111222112121122121211221121121122122122221122211211222111111111111111111111", "positions_angstrom": [[3.577, 3.1, 12.245], [8.499, 0.38, 6.27], [6.005, 5.307, 7.863], [9.253, 5.872, 6.806], [6.043, 2.636, 11.671], [7.132, 3.608, 9.534], [2.183, 1.842, 8.051], [8.112, 10.235, 7.714], [0.698, 2.908, 6.131], [6.491, 9.057, 9.39], [9.8, 2.844, 6.978], [1.811, 4.959, 11.77], [0.981, 1.876, 9.175], [5.594, 0.103, 7.244], [5.086, 1.16, 14.97], [6.463, 1.086, 9.494], [1.512, 9.627, 7.72], [7.091, 8.487, 10.822], [10.091, 1.973, 8.314], [9.617, 7.168, 9.59], [4.541, 3.85, 9.81], [7.318, 10.379, 5.258], [3.822, 3.141, 16.324], [4.819, 3.753, 11.441], [7.823, 9.717, 11.656], [7.854, 5.862, 5.973], [1.434, 7.113, 5.956], [1.679, 9.202, 11.903], [2.622, 8.614, 9.69], [1.994, 0.681, 5.691], [9.397, 4.352, 7.344], [9.322, 4.982, 13.338], [1.272, 9.391, 10.372], [3.873, 1.523, 16.023], [9.815, 4.357, 11.921], [6.061, 7.81, 11.83], [5.011, 2.874, 6.056], [5.503, 6.865, 5.755], [4.252, 7.87, 5.763], [8.282, 7.399, 10.466], [5.188, 5.212, 11.902], [1.158, 0.524, 10.092], [9.069, 6.907, 8.069], [4.816, 9.271, 5.047], [0.007, 8.527, 9.817], [0.937, 3.241, 10.057], [7.077, 2.252, 10.427], [2.5, 8.381, 8.112], [2.096, 2.129, 6.447], [8.59, 2.023, 6.248], [2.341, 3.928, 13.001], [5.71, 4.23, 5.474], [5.738, 3.947, 8.739], [0.504, 4.59, 10.866], [8.481, 1.756, 11.019], [8.563, 0.594, 12.167], [3.043, 9.053, 14.433], [1.685, 7.072, 7.576], [0.053, 6.23, 5.838], [9.991, 10.393, 5.964], [1.025, 9.971, 6.19], [2.777, 4.98, 14.124], [6.66, 10.376, 8.426], [6.28, 5.552, 6.262], [3.852, 8.416, 7.23], [5.303, 1.534, 5.174], [3.381, 3.003, 6.022], [5.571, 2.79, 7.6], [1.128, 8.597, 5.361], [2.481, 0.905, 15.465], [5.718, 0.02, 5.621], [2.946, 6.941, 5.27], [0.499, 1.14, 17.727], [7.72, 8.299, 17.338], [5.934, 8.713, 21.579], [6.35, 9.803, 17.419], [0.991, 7.177, 19.214], [5.931, 3.466, 21.58], [0.284, 10.218, 14.801], [7.684, 3.14, 23.391], [7.683, 8.391, 23.392], [4.181, 4.58, 21.874], [2.906, 8.998, 17.368], [0.78, 9.808, 19.77], [9.629, 0.216, 19.056], [9.432, 8.714, 21.576], [0.69, 0.698, 23.339], [7.682, 9.829, 21.866], [0.485, 2.934, 18.496], [2.491, 8.72, 19.26], [6.578, 2.566, 14.366], [9.435, 0.739, 21.384], [4.184, 0.698, 23.338], [2.43, 3.467, 21.581], [6.072, 2.24, 18.967], [5.792, 7.234, 17.321], [4.184, 9.828, 21.866], [0.516, 7.681, 15.412], [0.68, 3.138, 23.399], [5.618, 4.648, 17.705], [5.003, 7.052, 14.575], [5.933, 5.99, 21.389], [2.432, 7.244, 22.97], [7.632, 7.418, 19.223], [2.432, 1.991, 22.966], [4.373, 3.131, 18.318], [9.433, 1.993, 22.967], [2.136, 5.684, 17.126], [0.345, 5.834, 16.23], [0.678, 8.391, 23.393], [0.682, 4.578, 21.873], [9.391, 6.396, 19.386], [4.179, 9.808, 19.764], [2.435, 0.744, 21.378], [7.681, -0.302, 19.715], [2.34, 5.562, 19.201], [4.178, 3.138, 23.394], [5.751, 6.246, 19.087], [1.726, 9.336, 15.814], [9.436, 3.463, 21.58], [7.675, 0.701, 23.336], [0.424, 4.737, 19.711], [0.689, 5.95, 23.342], [0.681, 9.83, 21.865], [9.283, 9.454, 17.577], [2.437, 5.994, 21.386], [2.431, 8.718, 21.584], [9.432, 5.99, 21.389], [7.684, 5.95, 23.344], [7.811, 4.98, 19.626], [5.835, 0.261, 19.093], [5.931, 0.74, 21.38], [4.184, 8.388, 23.392], [5.933, 7.242, 22.971], [2.417, 3.444, 18.702], [-0.333, 3.977, 17.096], [9.433, 7.246, 22.968], [4.268, 4.7, 19.762], [3.777, 7.078, 19.238], [5.93, 1.993, 22.964], [7.684, 4.58, 21.871], [4.183, 5.947, 23.348], [7.487, 2.533, 16.041], [9.165, 2.216, 19.089], [8.886, 6.558, 13.237], [7.692, 3.447, 18.017], [9.264, 6.499, 17.335], [10.046, 10.641, 12.502], [5.148, 8.932, 15.649], [8.008, 4.104, 13.677], [4.226, 5.344, 15.77], [10.553, 5.881, 9.981], [9.345, 8.654, 14.085], [-0.604, 2.126, 15.224], [1.359, 2.698, 13.339], [5.601, 4.282, 14.473], [7.53, 8.414, 15.298], [3.402, 7.253, 12.355], [-0.094, 4.877, 14.542], [4.258, 1.104, 17.584], [1.708, 0.499, 13.217], [7.823, 1.13, 13.509], [6.559, 6.09, 13.358]]}, "run_times": ["melt and quench of 2 cells with the learned potential PET-MAD, 64 runs (163 atoms): 2,073 to 5,103 s each on 4 vCPUs (AMD EPYC, Intel Xeon).", "r²SCAN relaxation in VASP, 128 runs (163 atoms): 1,079 to 4,768 s each on 16 vCPUs (AMD EPYC, Intel Xeon).", "HSE06 single point in VASP, 4 runs (163 atoms): 1,829 to 2,457 s each on 16 vCPUs (AMD EPYC, Intel Xeon)."]}